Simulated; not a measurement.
{"formula": "SrSi(AsO4)2", "space_group": "C2/m", "property": "Seebeck coefficient against doping and temperature", "of": {"carriers": "holes"}, "method": {"name": "Boltzmann equation at a constant relaxation time, on HSE06's bands with spin–orbit coupling, as our own script fitted them to its levels and r²SCAN's", "program": "The DFT code and BoltzTraP2 26.3.1", "known_error": "In our only tests with gaps over 1 eV in r²SCAN, on three oxides and TiCoSb, whose gaps reach 2.2 eV, it fell short of all 14 measured coefficients, typically by a third."}, "notes": ["BoltzTraP2 interpolated the bands from 327 k-points that symmetry leaves distinct, and misses further points near the edges by about 1 meV.", "Each mass is that of one parabolic band with as many holes and the same conductivity or Seebeck coefficient.", "While one sign of carrier conducts, the coefficient depends on how the relaxation time changes with energy, and not on its length. The second set of values has scattering in proportion to the density of states, which in doped crystals missed measurements by more, nearly always falling short, and sometimes had the wrong sign.", "Doping only moves the Fermi level in the static crystal's bands, which is crude at 10²¹ per cm³. Phonon drag and polarons are left out, and whether the crystal can be so doped or so heated isn't calculated.", "The remaining notes are on the crystal's structure and ground state.", "The gap in r²SCAN is typically 20 to 30% too narrow, by our tests."], "caution": "Some of these results are doubtful; see the notes after them.", "structure": {"cell": {"a": 7.902, "b": 5.207, "c": 7.33, "beta": 93.94}, "sites": [["Sr", "2a", 0, 0, 0], ["Si", "2c", 0, 0, 0.5], ["As", "4i", 0.3672, 0, 0.6992], ["O", "4i", 0.2198, 0, 0.5239], ["O", "4i", 0.3104, 0, 0.9123], ["O", "8j", 0.0066, 0.2365, 0.3214]], "relaxed_in": "r²SCAN", "starting_structure": "a guess, made by putting other elements into a structure that a learned potential had relaxed, and scaling its cell"}, "values": {"net_doping_per_cm3": [1e+18, 1e+19, 1e+20, 1e+21], "seebeck_coefficient_microvolt_per_K": {"300 K": [675, 476, 280, 102], "600 K": [745, 547, 349, 156], "900 K": [781, 582, 384, 188]}, "seebeck_coefficient_with_scattering_by_density_of_states_microvolt_per_K": {"300 K": [630, 432, 240, 74], "600 K": [714, 516, 319, 136], "900 K": [758, 560, 362, 170]}, "seebeck_coefficient_by_axis_microvolt_per_K": {"best conducting": {"300 K": [680, 482, 286, 112], "600 K": [756, 558, 360, 167], "900 K": [790, 591, 393, 195]}, "second": {"300 K": [662, 463, 266, 79], "600 K": [715, 517, 318, 118], "900 K": [748, 549, 351, 154]}, "third": {"300 K": [718, 520, 322, 122], "600 K": [785, 587, 389, 191], "900 K": [830, 632, 434, 234]}}, "conductivity_over_relaxation_time_1e18_per_ohm_m_s": {"300 K": [0.014, 0.14, 1.4, 13], "600 K": [0.013, 0.13, 1.3, 12], "900 K": [0.011, 0.11, 1.1, 11]}, "conductivity_over_relaxation_time_by_axis_1e18_per_ohm_m_s": {"best conducting": {"300 K": [0.027, 0.27, 2.7, 27], "600 K": [0.026, 0.26, 2.6, 25], "900 K": [0.024, 0.24, 2.4, 23]}, "second": {"300 K": [0.015, 0.15, 1.5, 12], "600 K": [0.011, 0.11, 1.1, 9.1], "900 K": [0.0085, 0.085, 0.83, 7.1]}, "third": {"300 K": [0.00096, 0.0097, 0.1, 1.3], "600 K": [0.0012, 0.012, 0.12, 1.3], "900 K": [0.0013, 0.013, 0.13, 1.3]}}, "fermi_level_below_the_valence_band_top_eV": {"300 K": [-0.14, -0.08, -0.02, 0.08], "600 K": [-0.33, -0.21, -0.09, 0.05], "900 K": [-0.54, -0.37, -0.18, 0.02]}, "conductivity_mass_in_electron_masses": {"300 K": [2.0, 2.0, 2.0, 2.1], "600 K": [2.2, 2.2, 2.2, 2.4], "900 K": [2.5, 2.5, 2.5, 2.7]}, "seebeck_mass_in_electron_masses": {"300 K": [4.1, 4.1, 4.0, 3.7], "600 K": [3.5, 3.5, 3.5, 3.2], "900 K": [3.1, 3.1, 3.1, 2.9]}, "highest_power_factor_over_relaxation_time_1e10_W_per_m_K2_s": {"300 K": 16, "600 K": 29, "900 K": 37}, "doping_at_that_power_factor_per_cm3": {"300 K": 5e+20, "600 K": 8e+20, "900 K": 1e+21}, "seebeck_coefficient_at_that_power_factor_microvolt_per_K": {"300 K": 157, "600 K": 174, "900 K": 188}, "gap_of_these_bands_eV": 5.56}, "ground_state": {"method": "r²SCAN", "program": "dft", "energy_above_hull_meV_per_atom": 71, "magnetic_order": "none"}, "notes_on_the_results": {"notes": ["The bands are r²SCAN's, corrected by a fit to HSE06's own levels at 48 k-points. Near the edges the fit misses a point that is left out of it by about 3 meV, on average.", "The bands have a gap of 5.56 eV, against a gap of 4.30 eV in r²SCAN with spin–orbit coupling.", "Within 0.3 eV of their top, the valence bands have maxima at the zone-boundary point k = (1, 0, 0) (one valley) and at the zone-boundary point k = (0, 0, 0.5) (one valley, 0.16 eV lower). Here k is in the reciprocal axes of the conventional cell. Valleys with a barrier of under 15 meV between them count as one.", "The values without an axis are for grains of all orientations side by side. In so low a symmetry the axes are the conductivity's principal ones, which are found anew at each doping and temperature. It can conduct under 5% as well along the third as it does at best, so the coefficient there is of little use.", "The highest power factor is sought among the dopings of 10¹⁷ to 10²¹ per cm³ that give the coefficient the carriers' own sign, and leave the Fermi level within 0.5 eV of the gap. At 900 K it is still rising at one of those limits."]}, "run_times": {"this_property": ["r²SCAN+SOC single point with band energies, 6 runs (12 atoms, 64 k-points): from 6 s (bands at 4 k-points) to 30 s (bands at 122 k-points) on 16 vCPUs, summing to 93 s.", "Gaussian-process model of a hybrid's correction to the bands, 3 runs: 2 s each on 4 vCPUs (Intel Xeon), summing to 6 s.", "HSE06+SOC single point with band energies, 2 runs (12 atoms, 30 k-points, light settings): 69 s (bands at 16 k-points) and 81 s (bands at 20 k-points) on 16 vCPUs (Intel Xeon).", "BoltzTraP2, band interpolation and Boltzmann transport (12 atoms, 7 bands, 327 irreducible k-points): 7 s on 4 vCPUs (Intel Xeon).", "BoltzTraP2, band interpolation and search for valleys (12 atoms, 7 bands, 327 irreducible k-points): 4 s on 4 vCPUs (Intel Xeon).", "Together these used 66 vCPU-minutes."]}}